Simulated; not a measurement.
{"step": "AlHCl2* → AlHCl* + Cl*", "face": "Cu(111)", "about": "Part of a network of reactions for the thermal atomic layer deposition of Cu on itself. The slab was cut from the crystal at rev-vdW-DF2's lattice (a = 3.608 Å), and is 6.2 Å thick, with its lowest 50% of atoms held. In rev-vdW-DF2's tests of this slab with Cl, CO and an adatom, a finer k-mesh than the energies' moved an energy of adsorption by up to 0.02 eV (1.4%), a wider cell (where the site was the same) by 0.03 eV (2.2%), and more held layers by 0.04 eV (3.0%), where the percentages are of those energies' mean size.", "method": "Plane-wave PAW DFT in our DFT code. rev-vdW-DF2 made the structures and vibrations, from starts that learned potentials proposed, and r²SCAN+rVV10, optB88-vdW and RPBE are single points on those structures. optB88-vdW is close kin to rev-vdW-DF2, so their agreement shows little, and RPBE has no dispersion, so it binds large fragments too weakly. A star marks what is adsorbed. Each fragment is alone in its cell on a clean face, where a film that grows is crowded and rough. Energies are electronic, with no zero-point energy unless they say so. The slab is Cu64, with its lowest 32 atoms held, in a cell of 0.90 nm² by 22.5 Å, with a dipole correction. Its k-mesh is 2×2 shifted for structures and 4×4 shifted for energies, which are extrapolated from a Gaussian smearing of 0.2 eV. Each energy had a search for lower electronic states. rev-vdW-DF2's also tested for a magnet, and the other methods have spin only where it found one. Wavenumbers are with the slab held still, so by the reduced mass the stretch of a bond to one of its atoms is too low, by up to about half where that atom is much the lighter. Reactants and products are each at their lowest found, and apart, from runs that aren't among those timed here. Free molecules and solids were relaxed in rev-vdW-DF2 too, in cells and meshes of their own, and each method has one cutoff for them and the slab. Atoms count as bonded within 1.22 times the sum of their covalent radii plus 0.1 Å, and hollows of different stacking aren't told apart.", "search": "The learned potential PET-MAD began 18 scans and 40 guesses with the bonds half made, and refined the lowest, which it also tried at 24 other places. Another learned potential climbed from 32 copies of the lowest tops. DFT tried 3 of the lowest paths, and a lower one may exist. Moves between sites and conformers are taken to be faster than the step. One calculator jumped between all these structures, which is the likely cause of any warning on its trajectory's energy.", "known_errors": ["Against 15 barriers of small molecules on Ru, Rh, Ir and NiAl, derived from measurements (three are those of functionals that match molecular beams, one of them RPBE), the mean absolute error was 0.41 eV (46% of the mean size) in rev-vdW-DF2, 0.50 (55%) in r²SCAN+rVV10, 0.35 (39%) in optB88-vdW and 0.16 (18%) in RPBE. On average rev-vdW-DF2 put the 7 from the gas 0.56 eV (77%) too low, the 5 splittings on the surface 0.29 eV (31%) too low and the 3 recombinations 0.28 eV (22%) too high. In rev-vdW-DF2, 29 differences between them of over 0.2 eV (0.87 on average) were 58% off, and 86% had the right sign. So rev-vdW-DF2 missed our pass mark (0.2 eV and 25%, with differences under 50% off and 85% right in sign). RPBE met it. Trends between faces are barely tested. No measured case had a halogen, a precursor or a large ligand, or was on Mo or a silicide.", "In all 26 whole reactions that were checked against tabulated enthalpies (of metal halides, carbonyls and RuO₄), all four methods put the way from the gaseous precursor to the film too far uphill, by a mean 1.6 to 1.9 eV a molecule (47% to 57% of the mean size). Their spread doesn't show this error, and how it's shared among the steps is unknown.", "A random 162 steps were searched again on PET-MAD alone, about three times as hard and from another seed. In rev-vdW-DF2 its top was over 0.1 eV lower (about 14% of a typical barrier) in 24, and that much higher in 11. Only 10 of the lower ones were converged saddles that lead to the products, and those were at most 0.5 eV lower.", "As a test of the program alone, VASP made r²SCAN+rVV10 single points on the same structures for 1099 steps of smaller fragments without spin. Its barriers differed from our DFT code's by a mean 0.004 eV (0.6% of their mean size), and by at most 0.03."], "outcome": "The top is a saddle that was converged on DFT's forces, with a negative curvature along its mode. DFT relaxations from its two sides gave the structures before and after it. Those could stop at 0.05 eV/Å, so either may be a shelf and no true minimum.", "top_above_the_reactants_eV": {"rev-vdW-DF2": 0.34, "r²SCAN+rVV10": 0.27, "optB88-vdW": 0.4, "RPBE": 0.45, "range": "0.18 eV, 49% of their mean size (0.13 eV without RPBE)"}, "top_above_the_free_molecule_eV": {"rev-vdW-DF2": -1.09, "r²SCAN+rVV10": -1.6, "optB88-vdW": -1.02, "RPBE": -0.18, "range": "1.42 eV, 146% of their mean size (0.58 eV without RPBE)", "signs": "agree"}, "reaction_energy_eV": {"rev-vdW-DF2": 0.29, "r²SCAN+rVV10": 0.19, "optB88-vdW": 0.35, "RPBE": 0.38, "range": "0.19 eV, 63% of their mean size (0.16 eV without RPBE)", "signs": "agree"}, "rates": {"about": "By transition-state theory, at kT/h over the highest in free energy of the top and the two sides, with no tunnelling, diffusion or count of equivalent paths. Where two fragments meet, a constant is per site, and is to be multiplied by both coverages. The adsorbate's atoms vibrate harmonically on a rigid slab, with imaginary modes and those under 50 cm⁻¹ raised to that, which understates the entropy of what is loosely bound.", "°C": [200, 300, 400], "forward": {"rev-vdW-DF2_zero_point_change_to_the_top_eV": -0.02, "rev-vdW-DF2_prefactor_over_the_top_at_300_°C_per_s": "2.2e+12", "log10_rate_constant_per_s": {"rev-vdW-DF2": [8.9, 9.5, 9.9], "r²SCAN+rVV10": [9.6, 10.1, 10.5], "optB88-vdW": [8.3, 9.0, 9.5], "RPBE": [7.7, 8.6, 9.1], "range": [1.9, 1.5, 1.4], "range_without_RPBE": [1.3, 1.1, 1.0]}}, "backward": {"rev-vdW-DF2_zero_point_change_to_the_top_eV": 0.0, "rev-vdW-DF2_prefactor_over_the_top_at_300_°C_per_s": "2.5e+12", "log10_rate_constant_per_s": {"rev-vdW-DF2": [11.9, 12.0, 12.0], "r²SCAN+rVV10": [11.5, 11.7, 11.8], "optB88-vdW": [11.9, 12.0, 12.1], "RPBE": [11.6, 11.8, 11.9], "range": [0.4, 0.3, 0.3], "range_without_RPBE": [0.4, 0.3, 0.3]}}, "from_the_gas": {"about": "Of an ideal gas that is trapped at every collision, and then either leaves or takes this step, on 15 sites a nm².", "collisions_per_site_and_s_at_10_Pa": [8100.0, 7400.0, 6800.0], "log10_chance_per_collision": {"rev-vdW-DF2": [0.0, 0.0, 0.0], "r²SCAN+rVV10": [0.0, 0.0, 0.0], "optB88-vdW": [0.0, 0.0, 0.0], "RPBE": [-2.7, -2.8, -2.9], "range": [2.7, 2.8, 2.9], "range_without_RPBE": [0.0, 0.0, 0.0]}}}, "in_rev-vdW-DF2": {"apart": {"AlHCl2*": "Al to 3 Cu; Cl to 1 Cu; H to 1 Cu", "AlHCl*": "Al to 3 Cu; H to 1 Cu", "Cl*": "Cl to 3 Cu"}, "along_the_path": {"before": {"eV_against_the_top_on_the_structures_mesh": -0.37, "parting_Al1–Cl3_Å": 2.19, "bonded": "Al to 3 Cu; Cl to 1 Cu; H to 1 Cu"}, "top": {"eV_against_the_top_on_the_structures_mesh": 0.0, "parting_Al1–Cl3_Å": 3.35, "bonded": "Al to 4 Cu; Cl to 3 Cu; H to 1 Cu"}, "after": {"eV_against_the_top_on_the_structures_mesh": -0.04, "parting_Al1–Cl3_Å": 4.0, "bonded": "Al to 3 Cu; Cl to 3 Cu; H to 1 Cu"}}, "at_the_top": {"bonds_to_the_slab_Å": {"Al1–Cu(s)": [2.34, 2.38, 2.84, 2.87], "Cl3–Cu(s)": [2.37, 2.43, 2.44], "H4–Cu(s)": [1.63]}, "own_bonds_Å": {"Al1–Cl2": 2.1, "Al1–H4": 1.79}, "bader_charge_e": 0.05, "bader_charges_e": {"Al1": 1.86, "Cl2": -0.79, "Cl3": -0.52, "H4": -0.51}, "work_function_eV": {"clean": 5.02, "with_it": 5.41}, "d_band_centre_of_the_bonded_atoms_when_clean_eV": -2.44, "largest_move_of_a_slab_atom_Å": 0.13, "wavenumbers_cm-1": "44i 49 57 80 99 156 197 210 403 556 975 1368", "structure_Å": "Al1 0.00 0.00 1.91; Cl2 0.16 0.36 3.97; Cl3 1.95 -2.73 1.93; H4 -0.98 -1.47 1.62; Cu(s) -0.75 -1.25 0.02; Cu(s) -1.90 1.04 0.03; Cu(s) 1.88 -1.12 0.10; Cu(s) 0.65 1.09 -0.06; Cu(s) 0.61 -3.45 0.04; Cu(s) 3.21 -3.41 0.04"}}, "notes": ["No barrier was sought between the gas and its adsorbed state."], "run_times": ["a search for a fragment's poses with the learned potential PET-MAD (68 atoms): 481 s on 16 vCPUs (AMD EPYC).", "a search for a step's saddles with the learned potential PET-MAD (68 atoms): 514 s on 16 vCPUs (Intel Xeon).", "rev-vdW-DF2 search for a saddle and its ends in our DFT code, with the learned potential PET-MAD choosing the steps (68 atoms): 1,444 s on 16 vCPUs (Intel Xeon).", "rev-vdW-DF2 relaxation of a slab in our DFT code (64 atoms): 33 s on 16 vCPUs (AMD EPYC).", "rev-vdW-DF2 single point on a slab in our DFT code, with a search for lower electronic states, 3 runs (64 to 68 atoms): 61 to 393 s each on 16 vCPUs (AMD EPYC, Intel Xeon).", "r²SCAN+rVV10 single point on a slab in our DFT code, with a search for lower electronic states, 2 runs (64 to 68 atoms): 156 to 175 s each on 16 vCPUs (AMD EPYC).", "optB88-vdW single point on a slab in our DFT code, with a search for lower electronic states, 2 runs (64 to 68 atoms): 51 to 101 s each on 16 vCPUs (AMD EPYC, Intel Xeon).", "RPBE single point on a slab in our DFT code, with a search for lower electronic states, 2 runs (64 to 68 atoms): 42 to 50 s each on 16 vCPUs (AMD EPYC).", "searches for saddles and their ends with a learned potential, and not DFT (68 atoms): 7 s on one shared H100.", "rev-vdW-DF2 force constants of an adsorbate by finite differences in our DFT code (68 atoms): 299 s on 16 vCPUs (AMD EPYC)."]}